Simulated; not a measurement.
{"material": "A free film of rutile (P4₂/mnm) TiO2 with (110) faces, 6 layers of cations thick, in a 2×1 cell, at its crystal's own lattice, bare, doped with 1 × (2 Dy for Ti and 1 O vacancy) in the cell", "series": ["A free film of rutile (P4₂/mnm) TiO2 with (110) faces, 6 layers of cations thick, in a 2×1 cell, at its crystal's own lattice, bare, doped with 1 × (a dopant's neutral group) in the cell. What changes is the dopant.", "A free film of TiO2, 6 layers of cations thick, with 4 in each, at its crystal's own lattice, doped with 1 × (2 Dy for Ti and 1 O vacancy) in the cell. What changes is the phase and its face."], "method": "Plane-wave PAW DFT in VASP 6.6.1, with static nuclei and a 600 eV cutoff, on a neutral periodic film of Ti22Dy2O47 with 14 Å of vacuum and a dipole correction. It was cut from the crystal's r²SCAN+rVV10 structure (indexed on a cell of 4.584, 4.584 and 2.951 Å at 90.0°, 90.0° and 90.0°), with a face of 5.901 × 6.483 Å at 90.0°. The 4f shell of Dy is held in the core. Energies are on a 2×1 k-mesh that is shifted off Γ. Levels are on a 2×2 one with Γ, which can miss a band's edge, and so are HSE06's energies, as differences from r²SCAN+rVV10's. One-shot HSE06 is HSE06's energy and levels on r²SCAN+rVV10's orbitals, without self-consistency. There is no vibrational energy, substrate or electrode. The cell has 24 cation sites, 4 in each layer, so the dopants aren't dilute. At each depth the learned potential PET-MAD, with an electrostatic term of ours, searched their sites and surroundings, from the undoped film's r²SCAN+rVV10 structure. The dopants stay in the named layers of cations, or for an anion beside them, and anything that only balances their charge may lie about a layer further. The middle is only 2 layers under a face's, so it isn't the bulk. It is both central layers, which dopants may share, so the sign of the vacuum's step there can depend on which the search took. r²SCAN+rVV10 relaxed the lowest few, with every atom free and steps from PET-MAD, and the other functionals' values are single points on the lowest that keeps the phase, or failing that the lowest. For the solution energy the undoped film takes up 2 cations of bixbyite Dy2O3 and gives off 2 cations of rutile TiO2. By our own mark, a doped film keeps its phase if the bonds of the half of its cations that lie furthest from the dopants are, as vectors, within 0.16 Å of the undoped film's on average.", "known_errors": ["r²SCAN+rVV10's segregation energies, against 4 estimated from annealed surfaces (Y in ZrO2 and Al2O3, Ca in MgO and Mg in Al2O3): 143% off on average (our mark is 50%), and 3 are too large in size; 4 of 4 have the right sign. This missed our marks. Their trends across dopants, and the solution energies, are unchecked.", "The crystals' ionisation energies in HSE06, one-shot or self-consistent, against 9 from photoemission on oxides and GaN: 7% off on average (our mark is 10%), and 3 are too large in size; the changes between them are 71% off (mark 50%), and 24 of 27 go the right way. This missed our marks.", "A search with twice the effort, from another seed, found a lower form, by over 0.05 eV a cell, in 3 of 35 of the dopants' depths that keep their phase. The largest gain was 1.05 eV a cell, or 70% of their mean solution energy.", "In PBEsol, Quantum ESPRESSO's energies for each area differ from VASP's by 1.1% on average, in 82 of our bare films.", "On average over the 83 of our bare TiO2 films that had both, one-shot HSE06 differs from self-consistent HSE06 by 1.2% in the energy for each area, -0.04 eV (-0.4%) in the ionisation energy and +0.40 eV (+10.1%) in the gap.", "All these functionals put the anatase, brookite and α-PbO₂-type crystals under rutile, but calorimetry has the first two 27 and 7 meV per cation over it (Ranade et al., 2002), so comparisons of TiO2's phases are biased against rutile.", "A dopant's own empty level may be further off. One-shot gaps are wider than self-consistent ones by 10% in TiO2, 32% in CeO2, and within 5% of them in our other compounds that had both.", "A doped film often has several nearly tied forms, and which is lowest can change the vacuum's step by 1 eV, or as much as its whole size."], "doubts": ["Some of these results are doubtful; see the notes after them."], "thickness_at_the_crystal's_density_nm": 1.94, "segregation_energy_eV_per_Dy": {"about": "The film's energy with the dopants there, over that with them in its middle.", "in the top layer": {"r²SCAN+rVV10": -0.502, "r²SCAN": -0.406, "PBEsol": -0.313, "LDA": -0.472, "one-shot HSE06": -0.37, "methods_agree_on_the_sign": "yes"}, "in the second layer": {"r²SCAN+rVV10": -0.233, "r²SCAN": -0.237, "PBEsol": -0.222, "LDA": -0.219, "one-shot HSE06": -0.258, "methods_agree_on_the_sign": "yes"}}, "about_the_edges": "Against the vacuum beside each face. The film's own edges are its last filled and first empty levels, wherever in the film they lie.", "the_undoped_film's_own_edges_eV": {"r²SCAN+rVV10": {"top": {"ionisation_energy": 7.62, "electron_affinity": 5.25}, "bottom": {"ionisation_energy": 7.62, "electron_affinity": 5.26}, "gap": 2.36}, "one-shot HSE06": {"top": {"ionisation_energy": 8.31, "electron_affinity": 4.34}, "bottom": {"ionisation_energy": 8.31, "electron_affinity": 4.35}, "gap": 3.97}}, "about_the_sites": "Coordinations are Hoppe's effective ones, with their weighted bond lengths, and charges are Bader's. A vacancy's place is the undoped film's O site that is left over when the others are paired with the doped film's anions. Those often move so that two or more sites share the vacancy, and another of them, a few Å away, could then as well have been given.", "with_the_dopants": {"in the top layer": {"search": "PET-MAD relaxed 801 starts, of which 0 left the phase, and r²SCAN+rVV10 relaxed 3. Of PET-MAD's starts, 5 came from the forms that like dopants or hosts take. The others ended +0.01 and +0.17 eV from this one.", "r²SCAN+rVV10_change_in_the_bonds_far_from_them_A": 0.03, "that_change_in_each_layer_from_the_top_A": [1.11, 0.28, 0.1, 0.05, 0.03, 0.01], "solution_energy_eV_per_Dy": {"r²SCAN+rVV10": 0.378, "r²SCAN": 0.38, "PBEsol": 0.342, "LDA": 0.3, "one-shot HSE06": 0.328, "methods_agree_on_the_sign": "yes"}, "change_from_the_undoped_film_in_the_top's_vacuum_over_the_bottom's_eV": {"r²SCAN+rVV10": -0.5, "r²SCAN": -0.51, "PBEsol": -0.49, "LDA": -0.49}, "the_film's_own_edges_eV": {"r²SCAN+rVV10": {"top": {"ionisation_energy": 7.08, "electron_affinity": 4.81}, "bottom": {"ionisation_energy": 7.58, "electron_affinity": 5.32}, "gap": 2.27}, "one-shot HSE06": {"top": {"ionisation_energy": 7.76, "electron_affinity": 3.89}, "bottom": {"ionisation_energy": 8.27, "electron_affinity": 4.4}, "gap": 3.87}}, "r²SCAN+rVV10_sites": [{"what": "Dy", "depth_under_the_top_layer_A": 0.06, "coordination": 6.7, "bond_A": 2.316, "bader_charge_e": 2.13}, {"what": "Dy", "depth_under_the_top_layer_A": -0.22, "distances_to_those_before_A": [3.17], "coordination": 5.8, "bond_A": 2.255, "bader_charge_e": 2.11}, {"what": "O vacancy", "depth_under_the_top_layer_A": 0.13, "distances_to_those_before_A": [1.46, 3.35]}]}, "in the second layer": {"search": "PET-MAD relaxed 997 starts, of which 0 left the phase, and r²SCAN+rVV10 relaxed 1. Of PET-MAD's starts, 5 came from the forms that like dopants or hosts take.", "r²SCAN+rVV10_change_in_the_bonds_far_from_them_A": 0.03, "that_change_in_each_layer_from_the_top_A": [0.19, 1.07, 0.21, 0.07, 0.02, 0.01], "solution_energy_eV_per_Dy": {"r²SCAN+rVV10": 0.647, "r²SCAN": 0.549, "PBEsol": 0.432, "LDA": 0.553, "one-shot HSE06": 0.44, "methods_agree_on_the_sign": "yes"}, "change_from_the_undoped_film_in_the_top's_vacuum_over_the_bottom's_eV": {"r²SCAN+rVV10": 0.26, "r²SCAN": 0.27, "PBEsol": 0.31, "LDA": 0.3}, "the_film's_own_edges_eV": {"r²SCAN+rVV10": {"top": {"ionisation_energy": 7.94, "electron_affinity": 5.53}, "bottom": {"ionisation_energy": 7.68, "electron_affinity": 5.27}, "gap": 2.41}, "one-shot HSE06": {"top": {"ionisation_energy": 8.63, "electron_affinity": 4.61}, "bottom": {"ionisation_energy": 8.37, "electron_affinity": 4.35}, "gap": 4.02}}, "r²SCAN+rVV10_sites": [{"what": "Dy", "depth_under_the_top_layer_A": 2.41, "coordination": 6.7, "bond_A": 2.3, "bader_charge_e": 2.09}, {"what": "Dy", "depth_under_the_top_layer_A": 4.75, "distances_to_those_before_A": [4.04], "coordination": 6.7, "bond_A": 2.296, "bader_charge_e": 2.14}, {"what": "O vacancy", "depth_under_the_top_layer_A": 3.78, "distances_to_those_before_A": [3.19, 1.05]}]}, "in the middle": {"search": "PET-MAD relaxed 975 starts, of which 0 left the phase, and r²SCAN+rVV10 relaxed 2. Of PET-MAD's starts, 7 came from the forms that like dopants or hosts take. The others ended +0.27 eV from this one.", "r²SCAN+rVV10_change_in_the_bonds_far_from_them_A": 0.02, "that_change_in_each_layer_from_the_top_A": [0.01, 0.03, 0.17, 1.06, 0.17, 0.03], "solution_energy_eV_per_Dy": {"r²SCAN+rVV10": 0.88, "r²SCAN": 0.786, "PBEsol": 0.655, "LDA": 0.772, "one-shot HSE06": 0.698, "methods_agree_on_the_sign": "yes"}, "change_from_the_undoped_film_in_the_top's_vacuum_over_the_bottom's_eV": {"r²SCAN+rVV10": 0.68, "r²SCAN": 0.69, "PBEsol": 0.7, "LDA": 0.7}, "the_film's_own_edges_eV": {"r²SCAN+rVV10": {"top": {"ionisation_energy": 7.81, "electron_affinity": 5.86}, "bottom": {"ionisation_energy": 7.13, "electron_affinity": 5.19}, "gap": 1.94}, "one-shot HSE06": {"top": {"ionisation_energy": 8.5, "electron_affinity": 4.95}, "bottom": {"ionisation_energy": 7.82, "electron_affinity": 4.27}, "gap": 3.55}}, "r²SCAN+rVV10_sites": [{"what": "Dy", "depth_under_the_top_layer_A": 11.24, "coordination": 6.5, "bond_A": 2.297, "bader_charge_e": 2.13}, {"what": "Dy", "depth_under_the_top_layer_A": 9.06, "distances_to_those_before_A": [4.04], "coordination": 6.9, "bond_A": 2.306, "bader_charge_e": 2.1}, {"what": "O vacancy", "depth_under_the_top_layer_A": 10.1, "distances_to_those_before_A": [1.39, 2.93]}]}}, "r²SCAN+rVV10_structure_with_the_dopants_in_the_top_layer": {"cell_A": [[5.901, 0.0, 0.0], [0.0, 6.483, 0.0], [0.0, 0.0, 33.0]], "fractional_positions": {"O": "0.3196 0.9670 0.7885; 0.7676 0.9126 0.7867; 0.7772 0.4794 0.7675; 0.3029 0.4127 0.7670; 0.1193 0.7328 0.7334; 0.9627 0.1599 0.7318; 0.5176 0.9775 0.7095; 0.5188 0.5023 0.6868; 0.0119 0.4738 0.6821; 0.2622 0.1815 0.6486; 0.7727 0.7968 0.6484; 0.7610 0.1811 0.6477; 0.2553 0.7960 0.6476; 0.5128 0.4882 0.6074; 0.0174 0.4894 0.6057; 0.0142 0.9922 0.5854; 0.5137 0.9875 0.5848; 0.7646 0.6862 0.5469; 0.7643 0.2923 0.5467; 0.2644 0.6866 0.5466; 0.2650 0.2920 0.5465; 0.0139 0.9890 0.5085; 0.5146 0.9894 0.5083; 0.5146 0.4903 0.4869; 0.0144 0.4904 0.4866; 0.2648 0.1843 0.4481; 0.7637 0.1844 0.4480; 0.2651 0.7965 0.4479; 0.7636 0.7965 0.4479; 0.5142 0.4902 0.4096; 0.0143 0.4903 0.4094; 0.5141 0.9912 0.3881; 0.0141 0.9911 0.3879; 0.7639 0.6896 0.3491; 0.2641 0.6896 0.3491; 0.7641 0.2922 0.3488; 0.2641 0.2922 0.3488; 0.0140 0.9908 0.3108; 0.5141 0.9908 0.3108; 0.5140 0.4924 0.2887; 0.0140 0.4924 0.2887; 0.7641 0.1806 0.2465; 0.2638 0.1806 0.2465; 0.2639 0.8044 0.2462; 0.7641 0.8044 0.2462; 0.0139 0.4921 0.2115; 0.5139 0.4921 0.2115", "Ti": "0.0452 0.9467 0.7647; 0.0374 0.4448 0.7394; 0.5130 0.9857 0.6556; 0.7420 0.4901 0.6491; 0.2510 0.4921 0.6423; 0.0126 0.9949 0.6403; 0.7539 0.9866 0.5480; 0.2732 0.9865 0.5477; 0.0136 0.4878 0.5453; 0.5144 0.4869 0.5448; 0.0141 0.9906 0.4525; 0.5142 0.9904 0.4496; 0.7643 0.4904 0.4459; 0.2630 0.4905 0.4459; 0.7655 0.9876 0.3530; 0.2627 0.9876 0.3529; 0.5140 0.4886 0.3442; 0.0140 0.4886 0.3441; 0.5140 0.9925 0.2565; 0.0140 0.9924 0.2564; 0.2639 0.4927 0.2437; 0.7638 0.4927 0.2437", "Dy": "0.5827 0.1843 0.7613; 0.4989 0.7031 0.7529"}}, "notes_on_the_results": {"doubts": ["With the host's own atoms put back, the film with the dopants in the top layer relaxes in PET-MAD to 1.91 eV over the undoped film, so its values probably include a lasting rearrangement of the host.", "PET-MAD hasn't shown that the film with the dopants in the second layer returns to its phase with the host's own atoms put back, so its values may include a lasting rearrangement of the host.", "PET-MAD hasn't shown that the film with the dopants in the middle returns to its phase with the host's own atoms put back, so its values may include a lasting rearrangement of the host."]}, "run_times": ["a crystal's r²SCAN+rVV10 relaxation in VASP, with steps from PET-MAD, 2 runs (6 atoms): 218 to 370 s each on 8 vCPUs (AMD EPYC, Intel Xeon).", "a search of the faces with the learned potential PET-MAD, 4 runs (36 to 72 atoms): 146 to 462 s each on 16 vCPUs (AMD EPYC).", "a film's r²SCAN+rVV10 relaxation in VASP, with steps from PET-MAD, 18 runs (36 to 72 atoms): 896 to 3,498 s each on 16 vCPUs (AMD EPYC, Intel Xeon).", "a crystal's r²SCAN+rVV10 relaxation in VASP, with steps from PET-MAD, 2 runs (12 to 24 atoms): 394 to 976 s each on 16 vCPUs (AMD EPYC, Intel Xeon).", "a search of the dopants' sites with the learned potential PET-MAD, 12 runs (71 atoms): 243 to 867 s each on 32 vCPUs (AMD EPYC, Intel Xeon).", "a search of the dopants' sites with the learned potential PET-MAD, 5 runs (71 atoms): 27 to 122 s each on 8 vCPUs (AMD EPYC, Intel Xeon).", "a film's single points in VASP, in r²SCAN+rVV10, r²SCAN, PBEsol and the LDA, with Bader's charges by critic2, 4 runs (71 to 72 atoms): 2,108 to 3,639 s each on 16 vCPUs (AMD EPYC, Intel Xeon).", "a film's one-shot HSE06 single point in VASP, after one in r²SCAN+rVV10, 4 runs (71 to 72 atoms): 2,162 to 4,173 s each on 16 vCPUs (AMD EPYC).", "a crystal's single points in VASP, in r²SCAN+rVV10, r²SCAN, PBEsol and the LDA, with Bader's charges by critic2, 2 runs (6 to 12 atoms): 165 to 170 s each on 8 vCPUs (AMD EPYC).", "a crystal's one-shot HSE06 single point in VASP, after one in r²SCAN+rVV10, 2 runs (6 to 12 atoms): 175 to 351 s each on 8 vCPUs (AMD EPYC).", "a crystal's r²SCAN+rVV10 relaxation in VASP, with steps from PET-MAD (40 atoms): 1,267 s on 32 vCPUs (AMD EPYC).", "a crystal's single points in VASP, in r²SCAN+rVV10, r²SCAN, PBEsol and the LDA, with Bader's charges by critic2 (40 atoms): 959 s on 32 vCPUs (AMD EPYC).", "a crystal's one-shot HSE06 single point in VASP, after one in r²SCAN+rVV10 (40 atoms): 562 s on 16 vCPUs (AMD EPYC)."]}